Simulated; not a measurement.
{"formula": "BaCa2Ga4", "space_group": "Immm", "property": "optical response and colour of a metal", "method": {"name": "r²SCAN", "program": "dft", "known_error": "In our tests on 21 metals, its reflectance near 633 nm missed the measured one by 4 percentage points in the median, but by 19 to 28 in copper, TiN and AuAl₂, and in an earlier test by 38 in VN."}, "notes": ["The spectrum is that of independent particles, without local fields or spin–orbit coupling. The free electrons' damping isn't calculated, but taken as 0.1 eV. The transitions between bands are smeared by 0.1 eV, and their lifetimes, which would smooth peaks and dips, are left out.", "A reflectance is a flat surface's at normal incidence, and the colour is that of its mirror reflection in daylight. They and ε are means over polarisations. The film is free-standing and has that mean ε, and the sunlight is AM1.5G. The sphere is far smaller than the wavelength, and a value for a range is a mean over photon energy. The dip is the lowest clear local minimum from 390 to 750 nm, and its place is only rough.", "The lowest plasmon is taken as the first energy at which ε₁ rises through zero with an ε₂ under 2, or under 5 if that zero is sharp. The strongest peak of energy loss can lie far higher. Over 8 eV ε₁ often grazes zero, so the plasmon can be many eV wide, and another zero could have counted. Its energy hasn't been tested against measurement."], "structure": {"cell": {"a": 4.34, "b": 4.779, "c": 18.69}, "sites": [["Ba", "2a", 0, 0, 0], ["Ca", "4j", 0.5, 0, 0.1869], ["Ga", "4i", 0, 0, 0.4278], ["Ga", "4j", 0.5, 0, 0.3587]], "relaxed_in": "r²SCAN", "starting_structure": "a calculated one from the Alexandria database"}, "values": {"unscreened_plasma_energy_of_free_electrons_eV": 3.01, "least_unscreened_plasma_energy_over_polarisations_eV": 2.49, "polarisation_of_plasmon_and_onset": "along a", "lowest_plasmon_eV": 10.94, "interband_onset_eV": null, "reflectance_percent": {"450 nm": 41, "550 nm": 44, "633 nm": 48, "650 nm": 48}, "permittivity_at_633_nm": {"ε1": 0.45, "ε2": 15}, "dip_in_reflectance": {"wavelength_nm": 500, "reflectance_percent": 40}, "interband_ε2": {"0.5 eV": 22, "0.75 eV": 22, "1 eV": 18, "1.25 eV": 18, "1.5 eV": 18, "2 eV": 15, "3 eV": 9.4, "5 eV": 6.8}, "colour_CIELAB": {"L*": 72, "a*": 3, "b*": 4, "C*": 5}, "sunlight_absorbed_by_an_opaque_piece_percent": 52, "daylight_through_a_10_nm_film_percent": 35, "width_of_hyperbolic_range_eV": 0.0, "absorption_of_a_small_sphere_in_water_um2_per_um3": {"400 to 700 nm": 19, "700 to 1350 nm": 7.1}, "mean_interband_ε2_from_800_to_2500_nm": 19}, "ground_state": {"method": "r²SCAN", "program": "dft", "energy_above_hull_meV_per_atom": 35, "magnetic_order": "none"}, "notes_on_the_results": {"notes": ["The free electrons' plasma energy is 3.01 eV (3.7 along a, 2.7 along b and 2.5 along c). The plasmon is given for light polarised along a, where the crystal conducts best. That polarisation's ε₁ first rises through zero at 0.81 eV, but with an ε₂ of 27 that is too damped to count as a plasmon. The lowest zero that is sharp, or has little loss, is the plasmon at 10.94 eV.", "For light polarised along a, the ε₂ of the transitions between bands is already over 1 at 0.3 eV, the lowest energy that is looked at, so no onset is given. A clear window, in which it stays under 1 just above the plasmon, is looked for only where the plasmon lies under 5 eV.", "At 633 nm, by axis, ε is −0.86 + 18i along a, 0.24 + 8.5i along b and 2.0 + 19i along c. Depending on the polarisation, it reflects 52% along a, 39% along b and 51% along c, a contrast of 14 points by the unrounded values.", "The absorption of a small sphere of it in water has no strong, clear peak between 0.5 and 5 eV, but rises to 75 μm² per μm³ by 5 eV. The sphere's plasmon needs ε₁ near −3.5 and a small ε₂.", "From 1.83 eV to 5.30 eV, ε₁ is negative for one polarisation and positive for another, and that is the widest of several such stretches. But to count as hyperbolic it has to be larger in size than ε₂ in both, and no such range is 0.05 eV wide. Within that stretch it comes nearest at 3.44 eV, where ε is −4.2 + 8.3i along a, 5.6 + 7.2i along b and −2.7 + 10i along c."]}, "run_times": {"this_property": ["r²SCAN single point with independent-particle optics (7 atoms, 320 k-points, 160-point k-mesh for the optics, 112 bands, k·p interpolation between the k-points): 80 s on 4 vCPUs (AMD EPYC)."]}}